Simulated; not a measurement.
{"material": "perovskite KTaO₃, as a (110) film at −2% biaxial strain", "wanted": "its permittivity, soft modes and gap, as a capacitor's dielectric", "series": ["perovskite KTaO₃, as a (hkl) film at −2% biaxial strain: the film's plane changes", "perovskite KTaO₃, as a (110) film under biaxial strain: the strain changes", "perovskite ATaO₃, as a (110) film at −2% biaxial strain: A changes", "perovskite KMO₃, as a (110) film at −2% biaxial strain: M changes"], "method": "Plane-wave PAW DFT in VASP 6.6.1 (a patched build, r10), at 0 K and without spin, in a neutral periodic cell, K₄Ta₄O₁₂. It has a cutoff of 600 eV, mostly the GW potentials, a correction for Pulay stress, and 16 k-points, moved a quarter of a step off Γ. The learned potential PET-MAD searched for distortions from 34 shaken starts, in 2 orientations, and PBEsol relaxed its lowest minimum. Each functional relaxed the atoms and the lattice itself, and went on downhill wherever a vibration at Γ was unstable, alone or with a strain, whose stiffness was taken from the learned potential. So only distortions with this cell's period were tried. The film is a bulk cell with no surfaces, which can stretch and shear out of its plane. Its strain is counted from the stress-free cell's lattice in the same functional, made cubic at its own volume, and is positive in tension. Force constants are by central differences: along all 57 directions in PBEsol, and along the soft and polar ones (12 in r²SCAN+rVV10 and 13 in the LDA) in the others, with PBEsol's between the rest. Optical permittivities and Born charges are by perturbation theory, which VASP doesn't have for meta-GGAs. So each permittivity that is labelled r²SCAN+rVV10 has that functional's structure and forces, but PBEsol's optical part and Born charges on that structure. For fields of 1 MV/cm, the atoms are relaxed at fixed strain under the field's forces on their zero-field Born charges, with the symmetry that the field leaves. Gaps are on a finer mesh through Γ. A hybrid's is for the r²SCAN+rVV10 structure, as PBEsol's gap there plus the hybrid's change from it on a coarse mesh. The dielectric-dependent hybrid is PBE0 with its share of exact exchange set to 1 over PBEsol's mean optical permittivity there. G₀W₀'s gap is likewise PBEsol's plus its change, from PBEsol's orbitals in the primitive cell, with full-frequency screening and the basis extrapolated from cutoffs of 250 and 400 eV.", "definitions": "Permittivities are relative and at fixed strain, for one domain with classical ions at 0 K, and have no part from moving walls, hopping defects or carriers. a, b and c are the conventional axes of the ideal perovskite structure, as this cell deforms them. Where it shears them, values along a, b and c are along the three perpendicular directions that lie nearest to them. A mean is a third of the trace. A numerical range is for every force constant being 0.1 eV/Å² stiffer or softer, and a permittivity is given as over a value where a direction that carries a dipole is too flat to resolve. The permittivity between two fields is the change in electric displacement over the change in field, each applied to the relaxed cell. An axis's soft mode is the lowest transverse vibration that gives at least a tenth of the ions' permittivity along it, or else the one that gives most. Where several give about a tenth, a slight change in the forces can change which that is. Even with no strain, a film's plane can split equal vibrations, and so their share. A negative frequency is an imaginary one. A polar distortion is one that allows a polarisation which the ions on their ideal sites wouldn't, and may be only a dopant's off-centring. Shifts are from the nearest ideal sites, less the anions' mean shift. Their polarisation has no part from the electrons, and includes that of the atoms that move around a dopant or vacancy, which isn't ferroelectricity. Space groups hold within 0.012 Å, and coordinations are Hoppe's effective ones. A cell's framework is the bonds of the cations on Ta's sites, up to 1.3 times each one's mean length. The cell counts as its phase while it keeps most of the ideal framework's bonds, gains few others, and keeps roughly its shape, so it may be tilted, distorted, or rebuilt around a dopant.", "known_errors": ["Against measurements, where the first method is judged by marks that were set beforehand. In these checks alone, a cell with any polar distortion counts as having a 1/ε of 0, since none of the measured crystals is ferroelectric.", "1/ε of titanates and KTaO₃ at room temperature, in r²SCAN+rVV10, PBEsol and the LDA: 5 values are off by a mean 46%, 61% and 32%, or with signs −43%, −61% and −12% (mark 20%). That misses. Scored again afterwards, with each polar cell's own permittivity: 5 values are off by a mean 36%, 42% and 32%, or with signs −33%, −41% and −12%.", "1/ε of rutile, titanates and BaZrO₃ under 50 K, in r²SCAN+rVV10, PBEsol and the LDA: 6 values are off by a mean 32%, 49% and 31%, or with signs −27%, −49% and −2.7% (mark 20%). That misses.", "1/ε between undoped oxides or their axes, in r²SCAN+rVV10, PBEsol and the LDA: 20 changes are off by 23%, 24% and 26% of their mean size (mark 50%); the sign is right in 20, 20 and 20 of 20 (mark 80%). That passes. Scored again afterwards, with each polar cell's own permittivity: 20 changes are off by 24%, 26% and 26% of their mean size; the sign is right in 20, 19 and 20 of 20.", "Whether a crystal, alloy or strained film is ferroelectric when cold, in r²SCAN+rVV10, PBEsol and the LDA: it's right in 17, 15 and 17 of 19 (mark 80%). That passes.", "Anatase's soft mode under strain, with no measurement on strained rutile, in r²SCAN+rVV10, PBEsol and the LDA: 3 changes are off by 113%, 121% and 62% of their mean size (mark 50%); the sign is right in 3, 3 and 3 of 3 (mark 100%). That misses.", "SrTiO₃'s permittivity between ±1 MV/cm at room temperature, from a fit that is probably extrapolated, and which of two directions in rutile a field lowers more, in r²SCAN+rVV10, PBEsol and the LDA: 1 value is off by 39%, 54% and 17%, or with signs 39%, 54% and 17% (mark 30%); the sign is right in 1, 1 and 1 of 1 (mark 100%). That misses.", "Undoped oxides' soft modes at room temperature, in r²SCAN+rVV10, PBEsol and the LDA: 11 values are off by a mean 17%, 27% and 15%, or with signs −14%, −27% and −9% (mark 15%). That misses.", "Lattice constants from rutile to RuO₂, IrO₂ and SnO₂, in r²SCAN+rVV10, PBEsol and the LDA: 6 changes are off by 10%, 17% and 16% of their mean size (mark 20%); the sign is right in 6, 6 and 6 of 6 (mark 100%). That passes.", "Undoped oxides' lattice constants at room temperature, in r²SCAN+rVV10, PBEsol and the LDA: 12 values are off by a mean 0.2%, 0.3% and 1.2%, or with signs −0.2%, −0.3% and −1.2% (mark 0.5%). That passes.", "Undoped oxides' optical permittivity, which for the first method is PBEsol's on its structure, in r²SCAN+rVV10, PBEsol and the LDA: 7 values are off by a mean 15%, 16% and 15%, or with signs 15%, 16% and 15% (mark 10%). That misses.", "Undoped oxides' gaps, mostly optical ones, in HSE06, the dielectric-dependent hybrid, r²SCAN+rVV10, PBEsol and the LDA: 18 values are off by a mean 8%, 6%, 29%, 42% and 40%, or with signs −2.6%, 3.0%, −29%, −42% and −40% (mark 10%); 11 changes are off by 38%, 20%, 38%, 48% and 43% of their mean size (mark 50%); the sign is right in 10, 11, 10, 9 and 10 of 11 (mark 80%). That passes.", "A ferroelectric cell's permittivity is that of one frozen domain. So a dopant or strain that makes it more polar can lower it here, and yet raise it at room temperature, by bringing the Curie point nearer. No such permittivity has a check against measurements.", "A finer k-mesh moved a soft mode's force constant by up to 0.1 eV/Å² in rutile, anatase and SrTiO₃, which is about 3% of a permittivity of 100, and 30% of one of 1,000. Equivalent axes can differ by as much. Four cases were repeated whole on finer meshes, which moved their gaps by under 1%.", "In the first 63 repeats in Quantum ESPRESSO, with other potentials, PBEsol's 1/ε differed by a median 3%. Soft crystals differed more: KTaO₃'s permittivity was about 330 here and 2,500 there, and BaO's 109 and 75.", "The learned potential slightly favours polar forms. Of the first 135 cells that were searched again from another seed, two ended lower, by 1 and 4 meV per formula unit. "], "doubts": ["Some of these results are doubtful; see the notes after them."], "static_permittivity_along_a_b_c": {"r²SCAN+rVV10": [423, 423, 47.8], "PBEsol": [900, 900, 51.9], "LDA": [700, 700, 48.1]}, "optical_permittivity_along_a_b_c": {"PBEsol on the r²SCAN+rVV10 structure": [5.45, 5.45, 5.38], "PBEsol": [5.45, 5.45, 5.39], "LDA": [5.48, 5.48, 5.41]}, "normal to the film": {"static_permittivity's_numerical_range": {"r²SCAN+rVV10": [500, 800], "PBEsol": [930, 3510], "LDA": [740, 2250]}}, "its_share_of_the_ions'_permittivity": {"r²SCAN+rVV10": [0.72, 0.72, 0.47], "PBEsol": [0.81, 0.81, 0.42], "LDA": [0.79, 0.79, 0.4]}, "the_cell's_lowest_and_highest_optical_vibration_per_cm": {"PBEsol": [33, 966]}, "gap_eV": {"r²SCAN+rVV10": 2.61, "PBEsol": 2.11, "LDA": 2.08, "HSE06": 3.57, "dielectric-dependent hybrid": 3.76, "G₀W₀": 3.81}, "dielectric-dependent_hybrid's_share_of_exact_exchange": 0.184, "space_group": {"r²SCAN+rVV10": "Cmmm", "PBEsol": "Amm2, with a polar distortion", "LDA": "Cmmm"}, "a_b_c_A": {"r²SCAN+rVV10": [3.97, 3.97, 3.902], "PBEsol": [3.975, 3.975, 3.907], "LDA": [3.946, 3.946, 3.878]}, "angles_deg": {"r²SCAN+rVV10": [90.0, 90.0, 88.1], "PBEsol": [90.0, 90.0, 88.1], "LDA": [90.0, 90.0, 88.0]}, "volume_per_formula_unit_A3": {"r²SCAN+rVV10": 61.46, "PBEsol": 61.7, "LDA": 60.36}, "mean_polar_shift_of_Ta_along_a_b_c_A": {"r²SCAN+rVV10": [0.0, 0.0, 0.0], "PBEsol": [-0.016, -0.015, 0.0], "LDA": [0.0, 0.0, 0.0]}, "mean_angle_at_the_anions_that_join_octahedra_deg": {"r²SCAN+rVV10": 180.0, "PBEsol": 179.0, "LDA": 180.0}, "as_a_film": {"normal_along_a_b_c": [0.71, 0.71, 0.0], "mean_stress_in_the_plane_GPa": {"r²SCAN+rVV10": -9.4, "PBEsol": -8.8, "LDA": -9.3}, "energy_over_the_stress-free_cell_meV_per_formula_unit": {"r²SCAN+rVV10": 71.9, "PBEsol": 67.9, "LDA": 69.8}}, "what_explains_them_in_r²SCAN+rVV10": {"by_element": {"K": {"mean_bond_A": 2.789, "shortest_bond_A": 2.759, "coordination": 12.0, "largest_shift_A": 0.0, "mean_PBEsol_born_charge_along_a_b_c_e": [1.15, 1.15, 1.16]}, "Ta": {"mean_bond_A": 1.973, "shortest_bond_A": 1.951, "coordination": 6.0, "largest_shift_A": 0.0, "mean_PBEsol_born_charge_along_a_b_c_e": [8.69, 8.69, 8.82]}, "O": {"largest_shift_A": 0.0, "mean_PBEsol_born_charge_along_a_b_c_e": [-3.28, -3.28, -3.33]}}, "framework's_bonds": {"ideal": 24, "lost": 0, "new": 0}, "valence_edge": {"over_the_mean_potential_at_the_oxygen_cores_eV": 122.28, "elements'_shares": {"O": 1.0}}, "conduction_edge": {"over_the_mean_potential_at_the_oxygen_cores_eV": 124.89, "elements'_shares": {"Ta": 0.93}}}, "changes": {"from": "perovskite KTaO₃, as a (110) film at 0% biaxial strain", "1000 over the static permittivity normal to the film": {"r²SCAN+rVV10": -2.8, "PBEsol": -2.4, "LDA": -5.3, "methods_agree_on_the_sign": "yes"}, "1000 over the mean static permittivity": {"r²SCAN+rVV10": -1.1, "PBEsol": -1.6, "LDA": -4.2, "methods_agree_on_the_sign": "yes"}, "the gap, in eV": {"r²SCAN+rVV10": -0.01, "PBEsol": -0.01, "LDA": -0.02, "HSE06": -0.01, "dielectric-dependent hybrid": 0.0, "G₀W₀": 0.01, "methods_agree_on_the_sign": "too close to tell"}}, "r²SCAN+rVV10_structure": {"cell_A": [[3.969, 0.067, -3.902], [3.969, 0.067, 3.902], [-0.134, -7.938, 0.0]], "fractional_positions": {"K": "0.0000 0.0000 0.5000; 0.0000 0.0000 0.0000; 0.5000 0.5000 0.5000; 0.5000 0.5000 0.0000", "Ta": "0.0000 0.5000 0.7500; 0.0000 0.5000 0.2500; 0.5000 0.0000 0.7500; 0.5000 0.0000 0.2500", "O": "0.0000 0.5000 0.5000; 0.0000 0.5000 0.0000; 0.2500 0.2500 0.7500; 0.5000 0.0000 0.5000; 0.2500 0.2500 0.2500; 0.5000 0.0000 0.0000; 0.2500 0.7500 0.7500; 0.2500 0.7500 0.2500; 0.7500 0.2500 0.7500; 0.7500 0.7500 0.7500; 0.7500 0.2500 0.2500; 0.7500 0.7500 0.2500"}}, "notes_on_the_results": {"doubts": ["In r²SCAN+rVV10, PBEsol and the LDA a vibration that carries a dipole is so soft that the static permittivity normal to the film is uncertain by more than 20%.", "The cell has a polar distortion in PBEsol but not in r²SCAN+rVV10 and the LDA, so their static permittivities lie on opposite sides of a polar instability.", "In PBEsol a field of 1 MV/cm seems to switch the cell to another polarisation or form, which may even lie slightly lower, so the permittivity between the fields includes that jump, and may not be reversible.", "In PBEsol the cell is polar, so its permittivity may be a frozen ferroelectric's, and far from that at room temperature."]}, "run_times": ["a search with the learned potential PET-MAD, 2 runs (20 atoms): 94 to 97 s each on 16 vCPUs (AMD EPYC, Intel Xeon).", "PBEsol relaxation in VASP, 4 runs (20 atoms): 190 to 516 s each on 16 vCPUs (AMD EPYC, Intel Xeon).", "PBEsol forces on displaced atoms in VASP, 3 runs (20 atoms): 423 to 529 s each on 16 vCPUs (AMD EPYC, Intel Xeon).", "r²SCAN+rVV10 relaxation in VASP, 2 runs (20 atoms): 527 to 626 s each on 16 vCPUs (Intel Xeon).", "PBEsol permittivity and Born charges by perturbation theory in VASP, 3 runs (20 atoms): 418 to 609 s each on 16 vCPUs (AMD EPYC, Intel Xeon).", "r²SCAN+rVV10 forces on displaced atoms in VASP, 4 runs (20 atoms): 503 to 766 s each on 16 vCPUs (AMD EPYC, Intel Xeon).", "r²SCAN+rVV10 relaxation under constant forces in VASP, 2 runs (20 atoms): 536 to 1,335 s each on 16 vCPUs (AMD EPYC, Intel Xeon).", "r²SCAN+rVV10 levels on a fine mesh in VASP (20 atoms): 333 s on 16 vCPUs (AMD EPYC).", "PBEsol relaxation under constant forces in VASP, 2 runs (20 atoms): 390 to 401 s each on 16 vCPUs (AMD EPYC, Intel Xeon).", "PBEsol levels on a fine mesh in VASP, 3 runs (20 atoms): 111 to 189 s each on 16 vCPUs (AMD EPYC, Intel Xeon).", "LDA relaxation in VASP, 2 runs (20 atoms): 277 to 279 s each on 16 vCPUs (AMD EPYC).", "LDA forces on displaced atoms in VASP, 4 runs (20 atoms): 114 to 518 s each on 16 vCPUs (AMD EPYC).", "LDA permittivity and Born charges by perturbation theory in VASP (20 atoms): 511 s on 16 vCPUs (AMD EPYC).", "LDA relaxation under constant forces in VASP (20 atoms): 334 s on 16 vCPUs (Intel Xeon).", "LDA levels on a fine mesh in VASP (20 atoms): 148 s on 16 vCPUs (AMD EPYC).", "HSE06 single point in VASP, 2 runs (20 atoms): 420 to 724 s each on 32 vCPUs (AMD EPYC).", "dielectric-dependent hybrid single point in VASP (20 atoms): 357 s on 32 vCPUs (AMD EPYC).", "PBEsol levels corrected by G₀W₀ in VASP (5 atoms): 853 s on 32 vCPUs (AMD EPYC)."]}